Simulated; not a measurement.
{"formula": "CrMoS4", "space_group": "P-6m2", "property": "phonon spectrum", "method": {"name": "harmonic phonons by finite displacements in r²SCAN+rVV10", "program": "The DFT code for the forces and phonopy 4.13 for the interpolation, with our own scripts for the force constants and sums", "known_error": "In our tests on crystals that r²SCAN makes magnetic metals, the highest optical frequency at Γ, without any longitudinal shift, was typically 4% from the measured one and at worst 19% (12 crystals), but it gave a stable ferromagnet (hcp Co) a large imaginary mode in two programs."}, "notes": ["The force constants are from frozen waves at 12 distinct wavevectors, on a superlattice that is at least 10 Å across. The softest waves were calculated again with more k-points.", "In its magnetic state the force constants repeat in a cell 2 times the primitive one, in which modes are counted.", "The electrons are smeared by 0.15 eV, which weakens any anomaly that comes from the Fermi surface.", "The modes are counted in a larger cell than the crystal's primitive one, and each wave holds several of the crystal's own. So Γ, the zone's boundary and a wave that doubles the cell are here the larger cell's, and no frequency counts as the crystal's value at one of those.", "The sums over the modes are given whether or not the crystal survives to each temperature, and leave out anharmonicity, thermal expansion, the electrons' part and the spins' part.", "The k-points can move a metal's low modes far: in our tests a denser mesh raised one by half in one metal, and made a large imaginary one real in another.", "An instability that the Fermi surface causes between the calculated wavevectors could be missed, as could a weak one to a uniform strain.", "The Debye temperature is that of a Debye spectrum with the same mean frequency, and can lie far from the usual one, which rests on the sound waves.", "Wavevectors q are in the reciprocal axes of the conventional cell.", "The remaining notes are on the crystal's structure and ground state.", "r²SCAN+rVV10 can give a metal moments that are too large, or that the real one lacks, and can choose the wrong order."], "caution": "Some of these results are doubtful; see the notes after them.", "values": {"has_imaginary_modes": false, "highest_frequency_cm-1": 474, "dispersion_in_the_larger_cell_cm-1": {"(ζ, 0, 0)": {"ζ = 0": [0, 0, 0, 27, 27, 52, 162, 170, 171, 182, 229, 240, 241, 243, 264, 287, 287, 296, 312, 313, 339, 353, 362, 368, 369, 369, 377, 388, 388, 393, 395, 410, 413, 413, 448, 474], "ζ = 1/4*": [89, 100, 116, 122, 165, 170, 172, 183, 188, 191, 205, 223, 251, 278, 287, 295, 297, 301, 328, 328, 332, 342, 355, 360, 362, 365, 371, 381, 381, 385, 396, 402, 405, 409, 417, 427], "ζ = 1/2": [161, 161, 169, 169, 176, 176, 184, 184, 222, 222, 239, 239, 261, 261, 295, 295, 311, 311, 313, 313, 338, 338, 358, 358, 367, 367, 369, 369, 369, 369, 392, 392, 401, 401, 412, 412]}, "(ζ, ζ, 0)": {"ζ = 0": [0, 0, 0, 27, 27, 52, 162, 170, 171, 182, 229, 240, 241, 243, 264, 287, 287, 296, 312, 313, 339, 353, 362, 368, 369, 369, 377, 388, 388, 393, 395, 410, 413, 413, 448, 474], "ζ = 1/3*": [110, 112, 137, 146, 175, 185, 191, 193, 193, 200, 220, 243, 258, 280, 283, 290, 299, 309, 325, 326, 338, 344, 347, 349, 358, 359, 368, 376, 383, 385, 395, 398, 398, 403, 414, 415], "ζ = 1/2": [161, 161, 169, 169, 176, 176, 184, 184, 222, 222, 239, 239, 261, 261, 295, 295, 311, 311, 313, 313, 338, 338, 358, 358, 367, 367, 369, 369, 369, 369, 392, 392, 401, 401, 412, 412]}, "(0, 0, ζ)": {"ζ = 0": [0, 0, 0, 27, 27, 52, 162, 170, 171, 182, 229, 240, 241, 243, 264, 287, 287, 296, 312, 313, 339, 353, 362, 368, 369, 369, 377, 388, 388, 393, 395, 410, 413, 413, 448, 474], "ζ = 1/4*": [10, 10, 19, 25, 25, 48, 162, 170, 171, 181, 229, 240, 241, 243, 264, 287, 287, 296, 311, 313, 339, 353, 362, 368, 369, 369, 377, 388, 388, 392, 395, 411, 413, 413, 448, 473], "ζ = 1/2": [17, 17, 20, 20, 33, 39, 162, 170, 172, 180, 229, 240, 241, 243, 265, 287, 287, 296, 311, 313, 339, 353, 362, 368, 369, 369, 377, 388, 388, 392, 395, 412, 412, 412, 448, 473]}}, "density_of_states": {"bin_width_cm-1": 25, "percent_of_modes": [0, 1, 2, 2, 3, 4, 7, 7, 5, 3, 4, 8, 7, 7, 13, 13, 10, 1, 1]}, "mean_frequency_cm-1": 288, "mean_frequency_by_element_cm-1": {"Cr": 273, "Mo": 249, "S": 301}, "debye_temperature_of_the_mean_frequency_K": 552, "widest_gap_cm-1": 0, "zero_point_energy_meV_per_atom": 53.5, "vibrational_free_energy_meV_per_atom": {"50 K": 53, "100 K": 52, "200 K": 43, "298 K": 25, "600 K": -69, "1000 K": -251}, "vibrational_entropy_J_per_K_mol_atoms": {"50 K": 1.1, "100 K": 4.5, "200 K": 13.5, "298 K": 21.3, "600 K": 37.1, "1000 K": 49.5}, "isochoric_heat_capacity_J_per_K_mol_atoms": {"50 K": 2.4, "100 K": 8.4, "200 K": 17.4, "298 K": 21.0, "600 K": 23.9, "1000 K": 24.5}, "isochoric_specific_heat_at_298_K_J_per_g_K": 0.456, "mean_on_site_force_constant_N_per_m": {"Cr": 269, "Mo": 430, "S": 188}, "rms_displacement_along_one_axis_at_298_K_Å": {"Cr": 0.08, "Mo": 0.068, "S": 0.083}, "rms_displacement_along_one_axis_at_0_K_Å": {"Cr": 0.04, "Mo": 0.032, "S": 0.046}, "rms_displacement_by_axis_at_298_K_Å": {"Cr": {"c": 0.095, "perpendicular to c": 0.071}, "Mo": {"c": 0.086, "perpendicular to c": 0.057}, "S": {"c": 0.092, "perpendicular to c": 0.078}}}, "structure": {"cell": {"a": 3.154, "c": 12.312}, "sites": [["Cr", "1a", 0, 0, 0], ["Mo", "1b", 0, 0, 0.5], ["S", "2h", "1/3", "2/3", 0.1173], ["S", "2i", "2/3", "1/3", 0.3732]], "relaxed_in": "r²SCAN+rVV10", "starting_structure": "a calculated one from the Open Quantum Materials Database"}, "ground_state": {"method": "r²SCAN+rVV10", "program": "dft", "energy_above_hull_meV_per_atom": 95, "magnetic_order": "antiferromagnetic"}, "notes_on_the_results": {"notes": ["At Γ the optical modes are at 27, 27, 52, 162, 170, 171, 182, 229, 240, 241, 243, 264, 287, 287, 296, 312, 313, 339, 353, 362, 368, 369, 369, 377, 388, 388, 393, 395, 410, 413, 413, 448 and 474 cm⁻¹.", "On the zone's boundary, where a wave doubles the cell, the lowest mode at each point is 17 cm⁻¹ at q = (0, 0, 1/2), 88 cm⁻¹ at q = (1/4, 0, 0), 92 cm⁻¹ at q = (1/4, 0, 1/2), 161 cm⁻¹ at q = (1/2, 0, 0), 162 cm⁻¹ at q = (1/2, 0, 1/2), 168 cm⁻¹ at q = (1/4, 1/4, 0) and 168 cm⁻¹ at q = (1/4, 1/4, 1/2). The softest has 60% of its kinetic energy on Mo and 40% on S, and moves the atoms mostly perpendicular to c.", "The spectrum has no gap wider than 6 cm⁻¹.", "The displacements are rough, since they rest on long waves that slide layers, chains or molecules past one another.", "It's calculated as a metal, without LO–TO splitting, so if the real crystal has a gap, the top of each band of modes may be too low.", "The forces are those of its calculated antiferromagnetic order at 0 K.", "The dispersion's lines are in the reciprocal axes of the conventional cell, and run from Γ up to the wave that doubles the cell in which modes are counted, so each point also has the modes that are folded onto it. A point with * is interpolated, which is least sure for the lowest branches, and can make a real mode imaginary. The moments make some equivalent directions unlike. Each line is only one of those, and its indices don't say which.", "The remaining notes are on the crystal's structure and ground state.", "A non-collinear magnetic order, of which none was calculated, is likely to be lower.", "The ground state's bands, in r²SCAN+rVV10, touch or overlap only slightly, and that functional can close a real gap."]}, "run_times": {"this_property": ["r²SCAN+rVV10 single point, 135 runs (spin-polarised): from 57 s (24 atoms, 192 k-points) to 6.9 min (48 atoms, 192 k-points) on 16 vCPUs, summing to 7.3 h.", "phonopy, phonon spectrum and thermal properties from given force constants (12 atoms): 2 s on 4 vCPUs (AMD EPYC).", "phonopy, phonon density of states from given force constants (12 atoms): 2 s on 4 vCPUs (AMD EPYC).", "phonopy, phonon dispersion from given force constants (12 atoms): 2 s on 4 vCPUs (AMD EPYC).", "Together these used 117 vCPU-hours."]}}